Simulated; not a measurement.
{"formula": "NiFeCrO4", "space_group": "P2_1", "property": "Bader charges", "method": {"name": "r²SCAN+U (U = 2.4 eV on Ni, 2.5 eV on Fe and 1 eV on Cr), with Bader's analysis of the density", "program": "our DFT code", "known_error": "In our tests on over 100 crystals, our DFT code's and VASP's mean charges of an element differed by 0.01 e in the median, and by about 0.3 e at most, in perchlorates, where our DFT code's match a calculation with all the electrons."}, "notes": ["A Bader charge is not an oxidation state: in a salt it's usually smaller, and in an alloy it also counts how the atoms share the space.", "Our own script averages the atoms' charges, and gives any maximum of the density on a bond between two like atoms of a non-metal or metalloid to those atoms.", "The remaining notes are on the crystal's structure and ground state.", "In our tests on oxides, the gap in r²SCAN with a U missed measured ones by 0.5 eV on average, and was about as often too wide as too narrow.", "r²SCAN+U can choose the wrong magnetic order, or give one to a crystal that really has none.", "With a U, an order of the d orbitals can distort a crystal far more than it really does."], "caution": "The crystal's structure or ground state is in some doubt; see the notes after the results.", "structure": {"cell": {"a": 5.888, "b": 8.442, "c": 5.922, "beta": 91.72}, "sites": [["Ni", "2a", 0.2425, 0, 0.2378], ["Ni", "2a", 0.2427, 0.7507, 0.7428], ["Fe", "2a", 0.0003, 0.6258, 0.25], ["Fe", "2a", 0.2589, 0.3699, 0.4874], ["Cr", "2a", 0.2578, 0.3809, 0.9875], ["Cr", "2a", 0.5, 0.1257, 0.7516], ["O", "2a", 0.0249, 0.3636, 0.7328], ["O", "2a", 0.0249, 0.3874, 0.2263], ["O", "2a", 0.2485, 0.1303, 0.5158], ["O", "2a", 0.2481, 0.6171, 0.0153], ["O", "2a", 0.2605, 0.1456, 0.9773], ["O", "2a", 0.2616, 0.6105, 0.4756], ["O", "2a", 0.4874, 0.3627, 0.7461], ["O", "2a", 0.4872, 0.3884, 0.2396]], "relaxed_in": "r²SCAN+U (U = 2.4 eV on Ni, 2.5 eV on Fe and 1 eV on Cr)", "starting_structure": "a calculated one from the Open Quantum Materials Database"}, "values": {"mean_charges_e": {"Ni": 1.34, "Fe": 1.91, "Cr": 1.86, "O": -1.27}, "mean_basin_volumes_Å3": {"Ni": 11.0, "Fe": 7.5, "Cr": 7.6, "O": 11.9}}, "ground_state": {"method": "r²SCAN+U", "program": "our DFT code", "energy_above_hull_meV_per_atom": 96, "magnetic_order": "ferrimagnetic", "kind_of_order_is_decided_in_this_method": false}, "notes_on_the_results": {"notes": ["The remaining notes are on the crystal's structure and ground state.", "The crystal's relaxation began in space group P4_122 with 28 atoms in the primitive cell, and didn't keep that symmetry.", "The crystal lies 96 meV per atom above another structure of this formula, one from our own calculations in space group Imma.", "The magnetic order is undecided, since the lowest states are too close to rank with confidence."]}, "run_times": {"this_property": ["Our DFT code, r²SCAN+U single point with Bader charges (28 atoms, 150 k-points, spin-polarised): 6.7 min on 16 vCPUs (Intel Xeon)."]}}